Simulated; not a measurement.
{"formula": "NiRh2Ir9", "space_group": "P4/mmm", "property": "plasma frequency and Fermi velocity", "method": {"name": "r²SCAN", "program": "The DFT code and BoltzTraP2 26.3.1", "known_error": "In our tests on 28 metals, its plasma frequencies missed the measured ones by 13% in the median and were mostly too high, most of all in the magnets Fe and FeSn, at 1.7 and 2.6 times the measured."}, "notes": ["BoltzTraP2 interpolated the bands from 14700 irreducible k-points. The sums over the Fermi surface are at 300 K, without spin–orbit coupling. The plasma frequency is Drude's, unscreened. All electrons are taken to have one mean free path λ, which isn't calculated. Correlations that make electrons heavier are left out.", "These are the figures of the magnetic order that is given, and can change much with that order.", "The remaining notes are on the crystal's structure and ground state.", "r²SCAN can give a metal moments that are too large, or that the real one lacks, and can choose the wrong order."], "caution": "The crystal's structure or ground state is in some doubt; see the notes after the results.", "values": {"plasma_frequency_eV": 6.91, "rms_fermi_velocity_1e5_m_per_s": 4.97, "resistivity_times_mean_free_path_1e-16_ohm_m2": 5.65, "lowest_plasma_frequency_eV": 6.08, "highest_plasma_frequency_eV": 7.28, "resistivity_times_mean_free_path_along_best_axis_1e-16_ohm_m2": 5.11, "resistivity_times_mean_free_path_along_worst_axis_1e-16_ohm_m2": 7.17, "spin_polarisation_of_current_percent": -18}, "structure": {"cell": {"a": 3.821, "c": 11.417}, "sites": [["Ni", "1a", 0, 0, 0], ["Rh", "2g", 0, 0, 0.331], ["Ir", "1c", 0.5, 0.5, 0], ["Ir", "2e", 0, 0.5, 0.5], ["Ir", "2h", 0.5, 0.5, 0.3326], ["Ir", "4i", 0, 0.5, 0.1639]], "relaxed_in": "r²SCAN", "starting_structure": "a calculated one from the Alexandria database"}, "ground_state": {"method": "r²SCAN", "program": "dft", "energy_above_hull_meV_per_atom": 40, "magnetic_order": "ferromagnetic", "kind_of_order_is_decided_in_this_method": false}, "notes_on_the_results": {"notes": ["The plasma frequency is 7.28 eV in the ab plane and 6.08 along c, with a root mean square of 6.91.", "The resistivity times λ is 5.11 × 10⁻¹⁶ Ω m² in the ab plane and 7.17 along c, with a harmonic mean of 5.65.", "The mean plasma frequency is 4.43 eV for the majority spin and 5.30 eV for the minority spin, which add in squares. In these sums the two spins have 0.58 and 0.44 states per eV and atom, with root-mean-square velocities of 4.23 and 5.80 × 10⁵ m/s. With one relaxation time, the current's spin polarisation is 18%, in favour of the minority spin.", "The remaining notes are on the crystal's structure and ground state.", "The magnetic order is undecided, since the lowest states are too close to rank with confidence."]}, "run_times": {"this_property": ["r²SCAN single point with band energies, 69 runs (12 atoms, 648 k-points, spin-polarised): from 19 s (bands at 56 k-points) to 64 s (bands at 320 k-points) on 16 vCPUs, summing to 47 min.", "BoltzTraP2, band interpolation and Boltzmann transport, 5 runs (12 atoms): from 11 s (32 bands, 56 irreducible k-points) to 48 s (34 bands, 1,944 irreducible k-points) on 4 vCPUs (Intel Xeon), summing to 1.9 min.", "BoltzTraP2, band interpolation and Boltzmann transport, 2 runs (12 atoms, 34 bands): 3.1 min (5,325 irreducible k-points) and 21 min (14,700 irreducible k-points) on 32 vCPUs.", "Together these used 26 vCPU-hours."]}}